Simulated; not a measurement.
{"formula": "Mg2TiAl5", "space_group": "I4/mmm", "property": "plasma frequency and Fermi velocity", "method": {"name": "r²SCAN", "program": "The DFT code and BoltzTraP2 26.3.1", "known_error": "In our tests on 28 metals, its plasma frequencies missed the measured ones by 13% in the median and were mostly too high, most of all in the magnets Fe and FeSn, at 1.7 and 2.6 times the measured."}, "notes": ["BoltzTraP2 interpolated the bands from 387 irreducible k-points. The sums over the Fermi surface are at 300 K, without spin–orbit coupling. The plasma frequency is Drude's, unscreened. All electrons are taken to have one mean free path λ, which isn't calculated. Correlations that make electrons heavier are left out."], "structure": {"cell": {"a": 3.966, "c": 17.279}, "sites": [["Mg", "4e", 0, 0, 0.2504], ["Ti", "2a", 0, 0, 0], ["Al", "2b", 0, 0, 0.5], ["Al", "8g", 0, 0.5, 0.1177]], "relaxed_in": "r²SCAN", "starting_structure": "a calculated one from the Alexandria database"}, "values": {"plasma_frequency_eV": 4.54, "rms_fermi_velocity_1e5_m_per_s": 6.0, "resistivity_times_mean_free_path_1e-16_ohm_m2": 15.3, "lowest_plasma_frequency_eV": 4.16, "highest_plasma_frequency_eV": 4.72, "resistivity_times_mean_free_path_along_best_axis_1e-16_ohm_m2": 14.6, "resistivity_times_mean_free_path_along_worst_axis_1e-16_ohm_m2": 17.0}, "ground_state": {"method": "r²SCAN", "program": "dft", "energy_above_hull_meV_per_atom": 58, "magnetic_order": "none"}, "notes_on_the_results": {"notes": ["The plasma frequency is 4.72 eV in the ab plane and 4.16 along c, with a root mean square of 4.54. On their own k-mesh, these sums have 0.37 states per eV and atom at the Fermi level.", "The resistivity times λ is 14.6 × 10⁻¹⁶ Ω m² in the ab plane and 17.0 along c, with a harmonic mean of 15.3."]}, "run_times": {"this_property": ["r²SCAN single point with band energies, 2 runs (8 atoms, 400 k-points): 9 s (bands at 65 k-points) and 13 s (bands at 157 k-points) on 4 vCPUs (Intel Xeon).", "r²SCAN single point with band energies, 3 runs (8 atoms, 400 k-points): from 6 s to 8 s (both of those: bands at 320 k-points) on 16 vCPUs (AMD EPYC), summing to 21 s.", "BoltzTraP2, band interpolation and Boltzmann transport, 3 runs (8 atoms, 6 bands): from 8 s (65 irreducible k-points) to 10 s (387 irreducible k-points) on 4 vCPUs (Intel Xeon), summing to 27 s.", "Together these used 8.9 vCPU-minutes."]}}